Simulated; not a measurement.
{"formula": "Ca4LaZn5", "space_group": "P4/mmm", "property": "electric field gradients and quadrupole couplings", "method": {"name": "r²SCAN", "program": "dft", "known_error": "In our tests on 74 crystals, none a known magnet or with a U, 83 quadrupole couplings lay typically 10% from the measured ones, but small ones can be far off, and in four salts with nearly degenerate d orbitals Fe's Mössbauer splittings were mostly 1.6 to 3 times too large."}, "notes": ["The gradients are for atoms at rest. Vzz is the tensor's principal value of largest size. A coupling is the size of eQVzz/h, for the isotope's tabulated quadrupole moment Q (Stone, IAEA, INDC(NDS)-0833, 2021). A site's number counts its element's sites in the structure's order.", "The gradients are those of the magnetic state, whose order, uneven filling of the orbitals or slight distortion can give a site a gradient or an asymmetry that the structure's symmetry forbids. Where it makes a site's atoms differ, the largest is given. An NQR line leaves out the hyperfine field of that order, which would split it."], "caution": "Some of these results are doubtful; see the notes after them.", "structure": {"cell": {"a": 3.674, "c": 18.423}, "sites": [["Ca", "2g", 0, 0, 0.2038], ["Ca", "2g", 0, 0, 0.4008], ["La", "1a", 0, 0, 0], ["Zn", "1d", 0.5, 0.5, 0.5], ["Zn", "2h", 0.5, 0.5, 0.1048], ["Zn", "2h", 0.5, 0.5, 0.3034]], "relaxed_in": "r²SCAN", "starting_structure": "a calculated one from the Alexandria database"}, "values": {"sites": {"Ca1": {"Vzz_1e21_V_per_m2": -0.12, "asymmetry": 0.0, "isotope": "43Ca", "quadrupole_coupling_size_MHz": 0.122, "highest_NQR_line_MHz": 0.026}, "Ca2": {"Vzz_1e21_V_per_m2": 0.07, "asymmetry": 0.0, "isotope": "43Ca", "quadrupole_coupling_size_MHz": 0.071, "highest_NQR_line_MHz": 0.015}, "La": {"Vzz_1e21_V_per_m2": -3.68, "asymmetry": 0.0, "Vzz_axis": "along c", "isotope": "139La", "quadrupole_coupling_size_MHz": 18.3, "highest_NQR_line_MHz": 3.93}, "Zn1": {"Vzz_1e21_V_per_m2": -0.12, "asymmetry": 0.0, "isotope": "67Zn", "quadrupole_coupling_size_MHz": 0.362, "highest_NQR_line_MHz": 0.109}, "Zn2": {"Vzz_1e21_V_per_m2": null}, "Zn3": {"Vzz_1e21_V_per_m2": 0.05, "asymmetry": 0.0, "isotope": "67Zn", "quadrupole_coupling_size_MHz": 0.152, "highest_NQR_line_MHz": 0.046}}}, "ground_state": {"method": "r²SCAN", "program": "dft", "energy_above_hull_meV_per_atom": 30, "magnetic_order": "ferromagnetic", "kind_of_order_is_decided_in_this_method": false}, "notes_on_the_results": {"notes": ["In 10²¹ V/m², Vzz comes out as +0.1 (asymmetry 0.00) at Zn2. That isn't given as a value, since it changes much with the k-points.", "At Ca1, Ca2, Zn1 and Zn3, a coarser mesh of k-points may change the gradient by up to a quarter, or by 0.04 × 10²¹ V/m² where it is small.", "The remaining notes are on the crystal's structure and ground state.", "The magnetic order is undecided, since a rougher run with opposed spins, which are slight within the atomic spheres, ended near or below parallel spins and wasn't followed up. DFT often gives a metal weak moments that the real one lacks, so this one's may not be real."]}, "run_times": {"this_property": ["r²SCAN single point with electric field gradients, 2 runs (10 atoms, spin-polarised): 29 s (864 k-points) and 66 s (1,536 k-points) on 16 vCPUs (AMD EPYC)."]}}